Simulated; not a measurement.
{"formula": "AgScS2", "space_group": "C2/m", "property": "phonon spectrum", "method": {"name": "harmonic phonons by finite displacements in r²SCAN", "program": "The DFT code for the forces and phonopy 4.13 for the interpolation, with our own scripts for the force constants and sums", "known_error": "In our tests of r²SCAN on insulators without moments, the highest optical frequency at Γ, without any longitudinal shift, was typically 1.3% from the measured one (91 crystals) and the entropy at 298 K 1.2% (62), with nine in ten within about 6 and 4%, but one soft polar mode was 30% too low."}, "notes": ["The force constants are from frozen waves at 6 distinct wavevectors, on a superlattice that is at least 7 Å across.", "The LO–TO splitting is from Born charges and ε∞ found by perturbation theory with r²SCAN.", "The optical frequencies at Γ are without the shift of the longitudinal modes.", "The sums over the modes are given whether or not the crystal survives to each temperature, and leave out anharmonicity and thermal expansion.", "An instability between the calculated wavevectors could be missed, as could a weak one to a uniform strain.", "The Debye temperature is that of a Debye spectrum with the same mean frequency, and can lie far from the usual one, which rests on the sound waves.", "The dispersion's lines are in the reciprocal axes of the conventional cell, and run from Γ up to the wave that doubles the primitive cell. A point with * is interpolated, which is least sure for the lowest branches, and can make a real mode imaginary. At ζ = 0 the longitudinal modes have their shift for that direction. On a superlattice under 10 Å across, a low mode with * can be off by half or more, as one was in our test of HfVGe.", "Wavevectors q are in the reciprocal axes of the conventional cell.", "The remaining notes are on the crystal's structure and ground state.", "r²SCAN puts Cu's and Ag's filled d levels too high, so such a compound's gap is typically 0.6 to 1.1 eV too narrow, and can close."], "caution": "Some of these results are doubtful; see the notes after them.", "values": {"has_imaginary_modes": null, "highest_frequency_cm-1": 395, "optical_frequencies_at_gamma_cm-1": [31, 37, 47, 55, 92, 128, 138, 181, 205, 214, 227, 229, 230, 231, 236, 277, 278, 283, 308, 352, 354], "highest_longitudinal_frequency_at_gamma_cm-1": 394, "frequencies_at_zone_boundary_cm-1": {"q = (0, 0, 1/2)": [6, 35, 36, 47, 56, 72, 92, 104, 147, 150, 164, 169, 216, 227, 230, 240, 242, 244, 284, 290, 327, 333, 339, 358], "q = (1/2, 1/2, 1/2)": [8, 44, 45, 54, 96, 97, 131, 132, 139, 141, 203, 204, 215, 224, 238, 242, 256, 263, 284, 293, 313, 315, 334, 346], "q = (1, 0, 0)": [15, 20, 22, 34, 52, 74, 108, 115, 127, 131, 148, 207, 210, 218, 221, 230, 236, 239, 273, 280, 286, 321, 354, 395], "q = (1, 0, 1/2)": [15, 31, 32, 55, 84, 89, 98, 115, 125, 141, 172, 172, 206, 228, 236, 238, 241, 244, 291, 298, 305, 312, 346, 364], "q = (1/2, 1/2, 0)": [18, 41, 42, 49, 94, 96, 136, 141, 167, 168, 195, 197, 220, 224, 245, 248, 262, 266, 284, 290, 307, 314, 330, 339]}, "dispersion_cm-1": {"(ζ, 0, 0)": {"ζ = 0": [0, 0, 0, 32, 37, 47, 55, 92, 128, 138, 183, 205, 214, 227, 229, 230, 231, 236, 277, 279, 285, 308, 352, 395], "ζ = 1/4*": [6, 7, 31, 36, 37, 48, 58, 94, 128, 137, 180, 205, 214, 225, 228, 231, 231, 237, 276, 280, 285, 311, 352, 395], "ζ = 1/2*": [12, 12, 28, 36, 49, 65, 70, 99, 130, 134, 171, 206, 212, 222, 224, 230, 233, 238, 274, 281, 285, 316, 353, 395], "ζ = 3/4*": [14, 17, 25, 35, 51, 72, 99, 106, 129, 131, 158, 207, 211, 219, 222, 230, 235, 239, 273, 280, 285, 320, 353, 395], "ζ = 1": [15, 20, 22, 34, 52, 74, 108, 115, 127, 131, 148, 207, 210, 218, 221, 230, 236, 239, 273, 280, 286, 321, 354, 395]}, "(0, ζ, 0)": {"ζ = 0": [0, 0, 0, 31, 37, 47, 57, 92, 128, 138, 181, 205, 227, 228, 229, 230, 231, 277, 278, 283, 308, 349, 352, 354], "ζ = 1/4*": [19, 28, 44, 48, 68, 84, 96, 123, 152, 166, 192, 208, 213, 221, 236, 250, 258, 262, 272, 290, 298, 335, 338, 348], "ζ = 1/2*": [18, 40, 42, 49, 94, 94, 138, 140, 166, 169, 195, 197, 219, 223, 246, 249, 260, 267, 283, 291, 307, 314, 331, 339], "ζ = 3/4*": [19, 37, 45, 50, 84, 96, 100, 121, 148, 167, 191, 209, 211, 218, 238, 255, 258, 259, 269, 294, 294, 310, 339, 354], "ζ = 1": [15, 20, 22, 34, 52, 74, 108, 115, 127, 131, 148, 207, 210, 218, 221, 230, 236, 239, 273, 280, 286, 321, 354, 395]}, "(0, 0, ζ)": {"ζ = 0": [0, 0, 0, 35, 37, 47, 55, 92, 128, 138, 182, 205, 214, 227, 229, 230, 236, 276, 277, 280, 308, 337, 352, 370], "ζ = 1/8*": [11, 17, 22, 37, 46, 52, 58, 91, 126, 139, 179, 209, 215, 223, 229, 230, 236, 266, 278, 286, 311, 337, 352, 367], "ζ = 1/4*": [15, 28, 30, 37, 50, 68, 82, 91, 121, 143, 174, 207, 215, 222, 228, 230, 238, 257, 280, 289, 316, 338, 350, 361], "ζ = 3/8*": [10, 33, 37, 41, 53, 78, 82, 112, 123, 147, 170, 186, 216, 227, 230, 233, 239, 251, 283, 290, 322, 338, 341, 358], "ζ = 1/2": [6, 35, 36, 47, 56, 72, 92, 104, 147, 150, 164, 169, 216, 227, 230, 240, 242, 244, 284, 290, 327, 333, 339, 358]}}, "density_of_states": {"bin_width_cm-1": 20, "percent_of_modes": [4, 5, 9, 2, 7, 2, 7, 5, 3, 3, 8, 9, 8, 6, 7, 6, 4, 5, 1, 0]}, "mean_frequency_cm-1": 189, "mean_frequency_by_element_cm-1": {"Ag": 67, "Sc": 206, "S": 241}, "debye_temperature_of_the_mean_frequency_K": 362, "widest_gap_cm-1": 0, "zero_point_energy_meV_per_atom": 35.1, "vibrational_free_energy_meV_per_atom": {"50 K": 34, "100 K": 29, "200 K": 8, "298 K": -23, "600 K": -159, "1000 K": -399}, "vibrational_entropy_J_per_K_mol_atoms": {"50 K": 6.1, "100 K": 13.4, "200 K": 25.7, "298 K": 34.4, "600 K": 51.1, "1000 K": 63.7}, "isochoric_heat_capacity_J_per_K_mol_atoms": {"50 K": 7.2, "100 K": 14.1, "200 K": 20.8, "298 K": 22.9, "600 K": 24.4, "1000 K": 24.7}, "isochoric_specific_heat_at_298_K_J_per_g_K": 0.422, "mean_on_site_force_constant_N_per_m": {"Ag": 50, "Sc": 130, "S": 120}, "rms_displacement_along_one_axis_at_298_K_Å": null, "rms_displacement_along_one_axis_at_0_K_Å": null, "rms_displacement_by_axis_at_298_K_Å": null}, "structure": {"cell": {"a": 14.095, "b": 3.744, "c": 6.524, "beta": 101.1}, "sites": [["Ag", "4i", 0.0263, 0, 0.2338], ["Sc", "4i", 0.2538, 0, 0.2495], ["S", "4i", 0.1476, 0, 0.8785], ["S", "4i", 0.3521, 0, 0.6253]], "relaxed_in": "r²SCAN", "starting_structure": "a calculated one from the Alexandria database"}, "ground_state": {"method": "r²SCAN", "program": "dft", "energy_above_hull_meV_per_atom": 0, "magnetic_order": "none"}, "notes_on_the_results": {"notes": ["The mode of 6 cm⁻¹ at q = (0, 0, 1/2) is within the calculation's noise of zero, and so might be imaginary.", "The zone's boundary is listed only where a wave doubles the cell. The softest mode there has 97% of its kinetic energy on Ag, and moves the atoms mostly along c. Ag moves furthest.", "The spectrum has no gap wider than 6 cm⁻¹.", "A mode at Γ or on the zone's boundary is too soft, beside the calculation's noise, to be sure of its frequency or that it's real, so the displacements are unsettled and may be far off, and the sums at 50 to 200 K are less sure than the rest."]}, "run_times": {"this_property": ["r²SCAN single point, 17 runs (8 atoms, 168 k-points): 23 to 37 s each on 4 vCPUs (AMD EPYC), summing to 8.2 min.", "r²SCAN single point, 48 runs (16 atoms, 84 k-points): 12 to 47 s each on 16 vCPUs (AMD EPYC), summing to 13 min.", "r²SCAN DFPT permittivity and Born charges with their ground state (8 atoms, 96 k-points, further k-points of its own for the field's response): 30 s on 16 vCPUs (AMD EPYC).", "phonopy, phonon spectrum and thermal properties from given force constants (8 atoms): 3 s on 4 vCPUs (AMD EPYC).", "phonopy, phonon density of states from given force constants (8 atoms): 2 s on 4 vCPUs (AMD EPYC).", "phonopy, phonon dispersion from given force constants (8 atoms): 2 s on 4 vCPUs (AMD EPYC).", "Together these used 4.3 vCPU-hours."]}}